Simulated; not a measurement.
{"formula": "C14H12CoN8", "space_group": "P-1", "property": "band gap", "method": {"name": "HSE06, without phonons or spin–orbit coupling", "program": "dft", "known_error": "In our tests on 44 magnetic insulators of 3d metals, HSE06 missed the measured gap, mostly an edge of absorption, by 0.7 eV on average, and was usually too wide."}, "notes": ["The least direct gap is taken within one spin.", "HSE06 can open a false gap in a magnetic chalcogenide, pnictide or intermetallic compound of V, Cr, Fe, Co or Ni that is really a metal, or make a real gap far too wide: in one of our tests three times the measured one.", "Excitations within a partly filled d shell can absorb light far below this gap.", "Coordinates of k are in the reciprocal axes of the conventional cell.", "The remaining notes are on the crystal's structure and ground state.", "r²SCAN makes azides too stable beside N₂. So an azide can seem stable though the real one would release energy by giving off N₂.", "r²SCAN+rVV10 can choose the wrong magnetic order, or give one to a crystal that really has none."], "caution": "The crystal's structure or ground state is in some doubt; see the notes after the results.", "structure": {"cell": {"a": 9.368, "b": 9.346, "c": 9.542, "alpha": 60.45, "beta": 67.83, "gamma": 75.65}, "sites": [["Co", "2i", 0.1088, 0.3297, 0.075], ["C", "2i", 0.1197, 0.4058, 0.376], ["C", "2i", 0.1493, 0.1728, 0.8078], ["C", "2i", 0.2755, 0.3653, 0.2765], ["C", "2i", 0.2826, 0.8037, 0.1215], ["C", "2i", 0.2898, 0.7573, 0.0041], ["C", "2i", 0.3006, 0.1815, 0.82], ["C", "2i", 0.4073, 0.3664, 0.3124], ["C", "2i", 0.4202, 0.8098, 0.1483], ["C", "2i", 0.4214, 0.8652, 0.2607], ["C", "2i", 0.4281, 0.2868, 0.0663], ["C", "2i", 0.4345, 0.7137, 0.9057], ["C", "2i", 0.4355, 0.2376, 0.944], ["C", "2i", 0.4399, 0.1305, 0.7242], ["C", "2i", 0.4487, 0.6723, 0.778], ["N", "2i", 0.0281, 0.1093, 0.224], ["N", "2i", 0.098, 0.9234, 0.677], ["N", "2i", 0.0933, 0.5344, 0.851], ["N", "2i", 0.177, 0.5528, 0.7121], ["N", "2i", 0.2179, 0.9634, 0.5797], ["N", "2i", 0.2565, 0.5663, 0.5814], ["N", "2i", 0.286, 0.328, 0.1544], ["N", "2i", 0.2994, 0.234, 0.9273], ["H", "2i", 0.0619, 0.5116, 0.2927], ["H", "2i", 0.0653, 0.2698, 0.8287], ["H", "2i", 0.0474, 0.3021, 0.4416], ["H", "2i", 0.1299, 0.4364, 0.4678], ["H", "2i", 0.1022, 0.055, 0.9058], ["H", "2i", 0.1633, 0.1796, 0.6862], ["H", "2i", 0.1733, 0.8424, 0.1932], ["H", "2i", 0.186, 0.7552, 0.9801], ["H", "2i", 0.3139, 0.9053, 0.3333], ["H", "2i", 0.3462, 0.6739, 0.7508], ["H", "2i", 0.3931, 0.3998, 0.411], ["H", "2i", 0.4351, 0.0867, 0.64]], "relaxed_in": "r²SCAN+rVV10", "starting_structure": "a measured one from the Crystallography Open Database"}, "values": {"band_gap_eV": 2.95, "gap_type": "between opposite spins", "valence_top_at": "zone-boundary point k = (0, 0.5, 0.5)", "conduction_bottom_at": "zone-boundary point k = (0.5, 0.5, 0.5)", "least_direct_gap_eV": 3.01, "least_direct_gap_at": "zone-boundary point k = (0, 0.5, 0.5)"}, "ground_state": {"method": "r²SCAN+rVV10", "program": "dft", "energy_above_hull_meV_per_atom": 241, "band_gap_eV": 1.4, "magnetic_order": "ferromagnetic", "kind_of_order_is_decided_in_this_method": false}, "notes_on_the_results": {"notes": ["The valence top is in the majority spin, and the conduction bottom in the other.", "The remaining notes are on the crystal's structure and ground state.", "Its volume ends 6% smaller than in the measured structure from which it began. The calculation leaves out thermal and zero-point expansion.", "The magnetic order is undecided, since the lowest states are too close to rank with confidence."]}, "run_times": {"this_property": ["HSE06 single point with band energies (70 atoms, 18 k-points, bands at 8 k-points, spin-polarised): 2.7 min on 32 vCPUs (Intel Xeon)."]}}